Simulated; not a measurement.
{"formula": "C5H6ClCrNO3", "space_group": "Cc", "property": "band gap", "method": {"name": "HSE06, without phonons or spin–orbit coupling, but for the values that name the coupling", "program": "dft", "known_error": "In our tests on crystals of molecules or rare-gas atoms, HSE06's gap was 2 to 4.6 eV narrower than our G₀W₀'s and 3.8 narrower than one measured band gap, though 0.3 above one edge of absorption."}, "notes": ["Coordinates of k are in the reciprocal axes of the conventional cell."], "structure": {"cell": {"a": 7.136, "b": 8.403, "c": 12.977, "beta": 95.41}, "sites": [["N", "4a", 0.0031, 0.0949, -0.0003], ["H", "4a", 0.0582, 0.1647, 0.9442], ["H", "4a", 0.0669, 0.1126, 0.4245], ["H", "4a", 0.2915, 0.3557, 0.7155], ["H", "4a", 0.2942, 0.3468, 0.2055], ["H", "4a", 0.4322, 0.2014, 0.5756], ["H", "4a", 0.4314, 0.2155, 0.0562], ["Cr", "4a", 0.0184, 0.4871, 0.8641], ["C", "4a", 0.0048, 0.0638, 0.4905], ["C", "4a", 0.3504, 0.4172, 0.6526], ["C", "4a", 0.3522, 0.4175, 0.1462], ["C", "4a", 0.428, 0.3299, 0.5774], ["C", "4a", 0.4298, 0.3436, 0.0643], ["O", "4a", 0.132, 0.3211, 0.8652], ["O", "4a", 0.1586, 0.3655, 0.3611], ["O", "4a", 0.4011, -0.0015, 0.9626], ["Cl", "4a", 0.3234, 0.0057, 0.2257]], "relaxed_in": "r²SCAN+rVV10", "starting_structure": "a measured one from the Crystallography Open Database"}, "values": {"band_gap_eV": 4.22, "gap_type": "direct", "valence_top_at": "zone-boundary point k = (0, 1, 0)", "conduction_bottom_at": "zone-boundary point k = (0, 1, 0)", "least_direct_gap_eV": 4.22, "band_gap_with_spin_orbit_eV": 4.22}, "ground_state": {"method": "r²SCAN+rVV10", "program": "dft", "energy_above_hull_meV_per_atom": 337, "band_gap_eV": 3.27, "magnetic_order": "none"}, "notes_on_the_results": {"notes": ["Spin–orbit coupling doesn't change the gap in r²SCAN on this structure, and so is taken not to change HSE06's."]}, "run_times": {"this_property": ["HSE06 single point with band energies (34 atoms, 16 k-points, bands at 7 k-points): 33 s on 16 vCPUs (AMD EPYC).", "r²SCAN single point (34 atoms, 32 k-points): 15 s on 4 vCPUs (AMD EPYC).", "r²SCAN single point (34 atoms, 96 k-points): 14 s on 16 vCPUs (AMD EPYC).", "r²SCAN single point with band energies, 2 runs (34 atoms, 32 k-points): 11 s (bands at 25 k-points) and 18 s (bands at 79 k-points) on 16 vCPUs (AMD EPYC).", "r²SCAN+SOC single point with band energies (34 atoms, 32 k-points, with a search for the band edges over many further k-points): 80 s on 16 vCPUs (AMD EPYC).", "Together these used 43 vCPU-minutes.", "Of these, the runs added for a study of the band edges with spin–orbit coupling (methods run: r²SCAN, r²SCAN+SOC) used 34 vCPU-minutes.", "A calculation may also rest on runs that weren't added for it."]}}